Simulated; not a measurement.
{"formula": "Hf3Cu2Al3", "space_group": "Cmcm", "property": "relaxed structure and formation energy", "method": {"name": "r²SCAN", "program": "dft", "known_error": "On alloys and other crystals with few anions or none in our tests, it missed measured formation enthalpies by 0.05 eV per atom and volumes by 1.5% on average. Its competing phases and elements may have used any of our builds. Put on one zero, their energies agreed within 0.13 meV per atom in nine of ten, but about one magnetic run in fifty ended in another state."}, "notes": ["A learned potential took the relaxation's first steps, and DFT finished it. No distortion of lower symmetry was looked for, except any that an order of spins or orbitals brings, so the crystal may be unstable against one.", "The values with spin–orbit coupling rest on a further run, with no atom moved. All the others leave it out.", "The hull is built from a list of measured and predicted phases of these elements, in the same method. Most of those were relaxed by a learned potential and then loosely by DFT, which in a few left the potential's cell as it was.", "In our tests the cohesive energies of 22 transition metals missed by 0.4 eV per atom on average, and a compound carries its elements' errors in proportion.", "The states at the Fermi level are averaged over about 0.1 eV.", "A label such as Hf1 counts that element's sites, in the structure's order.", "The formation energy is relative to hcp Hf, fcc Cu and fcc Al.", "Our list of phases has no other structure of this formula, so none was compared."], "structure": {"cell": {"a": 4.057, "b": 9.865, "c": 13.554}, "sites": [["Hf", "4c", 0, 0.1468, 0.25], ["Hf", "8f", 0, 0.426, 0.117], ["Cu", "8f", 0, 0.2874, 0.6052], ["Al", "4c", 0, 0.8588, 0.25], ["Al", "8f", 0, 0.1244, 0.0374]], "relaxed_in": "r²SCAN", "before_relaxation": {"source": "a calculated one from the Alexandria database", "space_group": "Cmcm", "cell": {"a": 4.084, "b": 9.926, "c": 13.625}, "sites": [["Hf", "4c", 0, 0.1486, 0.25], ["Hf", "8f", 0, 0.4263, 0.1175], ["Cu", "8f", 0, 0.2868, 0.6052], ["Al", "4c", 0, 0.8607, 0.25], ["Al", "8f", 0, 0.1229, 0.0376]]}}, "values": {"formation_energy_eV_per_atom": -0.39, "energy_above_hull_meV_per_atom": 61, "cohesive_energy_eV_per_atom": 5.1, "band_gap_eV": 0.0, "states_at_fermi_level_per_eV_per_atom": 0.62, "unenhanced_sommerfeld_coefficient_mJ_per_K2_per_mol_of_atoms": 1.45, "density_g_per_cm3": 9.1, "volume_Å3_per_atom": 16.95, "magnetic_order": "none", "formation_energy_with_spin_orbit_eV_per_atom": -0.391, "band_gap_with_spin_orbit_eV": 0.0, "states_at_fermi_level_with_spin_orbit_per_eV_per_atom": 0.62, "dimensions_of_bonding": 3, "is_polar": false, "nearest_neighbours_Å": {"Cu–Al": 2.39, "Hf–Al": 2.79}, "neighbours": {"Hf1": "5 Al (1 at 2.84, 2 at 2.89 and 2 at 2.91 Å), 4 Cu at 2.90 Å and 6 Hf (2 at 3.29 and 4 at 3.48 Å)", "Hf2": "7 Al at 2.79 to 3.17 Å, 4 Cu (1 at 2.83, 2 at 2.93 and 1 at 3.31 Å) and 5 Hf at 3.29 to 3.60 Å", "Cu": "4 Al (2 at 2.39, 1 at 2.44 and 1 at 2.51 Å) and 6 Hf (5 at 2.83 to 2.93 and 1 at 3.31 Å)", "Al1": "2 Cu at 2.44 Å (107° apart) and 7 Hf (4 at 2.79, 1 at 2.84 and 2 at 2.91 Å)", "Al2": "3 Cu (2 at 2.39 and 1 at 2.51 Å), 1 Al at 2.66 Å and 6 Hf at 2.89 to 3.17 Å"}, "shortest_distances_of_other_pairs_Å": {"Cu–Cu": 3.58}, "lowest_mixture_of_other_formulas": [{"formula": "HfCuAl", "space_group": "P-62m", "share_of_atoms": 0.675, "formation_energy_eV_per_atom": -0.441, "structure_is_from": "Alexandria"}, {"formula": "Hf4Al3", "space_group": "P6/mmm", "share_of_atoms": 0.175, "formation_energy_eV_per_atom": -0.446, "structure_is_from": "the Materials Project"}, {"formula": "Hf2CuAl3", "space_group": "R-3m", "share_of_atoms": 0.15, "formation_energy_eV_per_atom": -0.502, "structure_is_from": "the Materials Project"}], "energy_above_that_mixture_meV_per_atom": 61}, "notes_on_the_results": {"notes": ["No lower state came from starting with parallel or opposed spins."]}, "run_times": {"relaxation_and_ground_state": ["The learned potential PET-MAD, first guess at the structure, which DFT may not use (16 atoms): 16 s on 4 vCPUs (AMD EPYC).", "r²SCAN single point, 2 runs (16 atoms): 34 s (180 k-points, light settings) and 63 s (40 k-points, spin-polarised) on 4 vCPUs (Intel Xeon).", "r²SCAN single point, 9 runs: from 15 s (16 atoms, 180 k-points, spin-polarised, light settings) to 51 s (32 atoms, 90 k-points, spin-polarised, light settings) on 16 vCPUs, summing to 4.5 min.", "r²SCAN relaxation (16 atoms, 160 k-points, 5 steps): 16 s on 16 vCPUs (Intel Xeon).", "r²SCAN single point with band energies (16 atoms, 160 k-points, bands at 169 k-points): 13 s on 16 vCPUs (AMD EPYC).", "r²SCAN single point with density of states (16 atoms, 96 k-points, 768-point k-mesh for the density of states): 38 s on 16 vCPUs (Intel Xeon).", "r²SCAN+SOC single point with density of states (16 atoms, 96 k-points, 768-point k-mesh for the density of states): 79 s on 16 vCPUs (Intel Xeon).", "Together these used 2.0 vCPU-hours."]}}